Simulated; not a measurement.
{"formula": "Mg2Pd5Ag", "space_group": "Pbam", "property": "Bader charges", "method": {"name": "r²SCAN, with Bader's analysis of the density", "program": "our DFT code", "known_error": "In our tests on over 100 crystals, our DFT code's and VASP's mean charges of an element differed by 0.01 e in the median, and by about 0.3 e at most, in perchlorates, where our DFT code's match a calculation with all the electrons."}, "notes": ["A Bader charge is not an oxidation state: in a salt it's usually smaller, and in an alloy it also counts how the atoms share the space.", "Our own script averages the atoms' charges, and gives any maximum of the density on a bond between two like atoms of a non-metal or metalloid to those atoms.", "Electrons between the atoms, as in an electride, count as an atom's unless the density has a maximum there."], "values": {"mean_charges_e": {"Mg": 1.62, "Pd": -0.6, "Ag": -0.24}, "mean_basin_volumes_Å3": {"Mg": 5.5, "Pd": 19.1, "Ag": 17.8}}, "structure": {"cell": {"a": 5.581, "b": 11.161, "c": 3.987}, "sites": [["Mg", "4g", 0.2322, 0.1302, 0], ["Pd", "2b", 0, 0, 0.5], ["Pd", "4g", 0.2404, 0.3765, 0], ["Pd", "4h", 0.0157, 0.7499, 0.5], ["Ag", "2d", 0, 0.5, 0.5]], "relaxed_in": "r²SCAN", "starting_structure": "a calculated one from the Alexandria database"}, "ground_state": {"method": "r²SCAN", "program": "our DFT code", "energy_above_hull_meV_per_atom": 20, "magnetic_order": "none"}, "run_times": {"this_property": ["Our DFT code, r²SCAN single point with Bader charges (16 atoms, 378 k-points): 13 s on 16 vCPUs (AMD EPYC)."]}}